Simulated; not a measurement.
{"formula": "Nb4AlC3", "space_group": "P6_3/mmc", "property": "the elastic constants, and the bulk, shear and Young's moduli", "method": {"name": "small strains, starting from the crystal as relaxed in AM05", "program": "VASP 6.6.1", "run_in": "AM05", "as_run": ["VASP strained the relaxed crystal, in AM05."], "in_general": "The cell is strained slightly along each independent direction, its atoms are relaxed, and the elastic constants are read from the stresses, in the ground state's own method and magnetic order. The moduli are Hill's means for a dense polycrystal at 0 K. They say how a perfect crystal gives at first, and nothing of when it yields or breaks. Our DFT code, VASP or ABINIT gives the forces and stresses, and our own scripts fit the constants to them. Outside our DFT code they also relax the atoms, and they correct VASP's stress for its cutoff."}, "notes": ["VASP strained the relaxed crystal, in AM05."], "caution": "Some of these results are doubtful; see the notes after them.", "values": {"bulk_modulus_in_GPa": 231, "shear_modulus_in_GPa": 158, "Young's_modulus_in_GPa": 385}, "structure": {"cell": {"a": 3.114, "c": 24.145}, "sites": [["Nb", "4e", 0, 0, 0.1566], ["Nb", "4f", "1/3", "2/3", 0.0549], ["Al", "2c", "1/3", "2/3", 0.25], ["C", "2a", 0, 0, 0], ["C", "4f", "1/3", "2/3", 0.6081]], "relaxed_in": "AM05", "starting_structure": "a calculated one from the Materials Project"}, "notes_on_the_results": {"notes": ["Elastic constants in GPa (atoms relaxed under strains of about 2%, x along a and y in the plane of a and b): C₁₁ = 454, C₁₂ = 132, C₁₃ = 138, C₃₃ = 365, C₄₄ = 173.", "A polycrystal, by Hill's mean: bulk modulus 231 GPa, shear modulus 158 GPa, Young's modulus 385 GPa, Poisson's ratio 0.22.", "A strain moves atoms by up to 0.07 Å, so a constant may depend on the strain's size."]}, "run_times": {"this_calculation": ["The learned potential PET-OMat, finite-difference Hessian to precondition DFT's relaxation, 5 runs (16 atoms): 8 to 10 s each on 4 vCPUs (AMD EPYC), summing to 46 s.", "VASP, AM05 relaxation in a fixed cell for the elastic constants, 5 runs (16 atoms, 972 k-points): from 6.5 min to 30 min (both of those: 4 steps) on 32 vCPUs (AMD EPYC), summing to 72 min.", "VASP, AM05 single point for the elastic constants (16 atoms, 972 k-points): 3.5 min on 32 vCPUs (AMD EPYC).", "Together these used 40 vCPU-hours."]}}